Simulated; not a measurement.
{"material": "amorphous Si₄₀Sb₂₂Te₃₈", "family": "selector and phase-change alloys", "design": {"base": "Sb", "second": "Si", "second_percent": 40, "third": "Te", "third_percent": 38, "fourth": null, "fourth_percent": 0}, "nominal_atomic_percent": {"Sb": 22.0, "Si": 40.0, "Te": 38.0}, "method": "One cell of this glass, which learned potentials quenched from the melt and DFT then relaxed. One cell's values scatter about the glass's. The melts were cooled under a load, which was chosen to bring six trial glasses near their measured densities. So fast a quench leaves more disorder than a real glass has, and the composition may really crystallise or unmix. VASP then calculated the cells in r²SCAN+rVV10 at one k-point, without spin. A cell counts as relaxed if no force is over 0.15 eV/Å. A learned potential proposes how the ions follow a strain or a field, and directions in which it slides are pinned. That can leave one cell's modulus a fifth too high. The moduli are Voigt's averages, an upper bound. Neighbours are counted within 0.4 Å of the sum of their covalent radii but not across four-membered rings, and their means are over the atoms. The mean bond length averages each kind of bond's median. The formation energy is from the elements' crystals and molecules, whose runs had their own cutoff and k-meshes, with no correction. The electrons' responses are plain r²SCAN's. The spectrum is of independent electrons on a finer mesh, with the empty bands raised by HSE06's shift. Tauc's line is fitted where α is 100,000 to 400,000 per cm. The index is at 1550 nm, from that spectrum alone. The index leaves out the defects' absorption, below the Tauc gap or under 0.25 eV in r²SCAN. A nearly gapless cell's index can be a fifth from the others'.", "check_against_measurements": {"summary": "Against measurements on chalcogenide films and glasses, this method's mean error, and its root-mean-square error in a change, were: density 3% low and 4% (32 cases, and 1 with no value); Young's modulus 14% low and 20% (32 cases); index 7% high and 11% (18 cases); dielectric constant κ 4% high and 24% (8 cases, and 2 with no value); Tauc gap 22% low and 29% (27 cases). Over amorphous materials of all sorts, they were 1% high and 2% for 50 bond lengths, and 1% high and 13% for 53 coordination numbers. Between like materials the Tauc gap did no better than predicting no change. There were too few cases to judge dielectric constant κ. No formation energy or thermal conductivity was compared.", "properties": {"density": {"bar": "met", "least_change_taken_as_resolved": "10%"}, "Young's modulus": {"bar": "missed, with an error in a change of 20%, against a bar of 13% and 44% for predicting no change", "least_change_taken_as_resolved": "22%"}, "refractive index": {"bar": "missed, with an error in a change of 11%, against a bar of 3.5% and 22% for predicting no change", "least_change_taken_as_resolved": "13%"}, "mean bond length": {"bar": "missed, with an error in a change of 2.7% among films, against a bar of 2% and 22% for predicting no change", "least_change_taken_as_resolved": "4%"}, "mean coordination number": {"bar": "missed, with an error in a change of 13% (15% among films), against a bar of 10% and 69% for predicting no change", "least_change_taken_as_resolved": "17%"}}, "failed": {"Tauc gap, between like materials": "an error in a change of 29%, against a bar of 9% and 24% for predicting no change"}}, "atoms_in_the_cell": {"Sb": 22, "Si": 40, "Te": 38}, "density_g_per_cm3": 4.608, "youngs_modulus_gpa": 31.542, "mean_coordination": 3.08, "mean_bond_length_angstrom": 2.586, "formation_energy_ev_per_atom": 0.084, "bulk_modulus_gpa": 22.22, "shear_modulus_gpa": 12.483, "failures": [], "structure_from_the_learned_potential": {"cubic_cell_side_angstrom": 14.565, "positions_angstrom": {"Sb": [[3.092, 4.613, 9.391], [11.85, 0.01, 9.456], [0.158, 11.776, 9.084], [2.145, 14.514, 12.13], [9.864, 2.236, 1.127], [1.454, 5.549, 11.568], [8.236, 9.442, 1.541], [2.513, 8.266, 3.067], [0.016, 7.728, 5.572], [9.8, 0.486, 13.316], [11.741, 8.42, 10.855], [1.943, 12.016, 13.512], [6.521, 1.116, 1.26], [4.953, 4.346, 6.476], [1.111, 7.276, 14.074], [0.631, 3.716, 4.51], [4.829, 1.691, 7.547], [5.473, 5.452, 10.874], [5.618, 8.241, 0.393], [5.779, 8.287, 12.039], [9.771, 12.588, 0.346], [12.075, 0.427, 1.457]], "Si": [[9.404, 8.703, 5.393], [7.209, 0.276, 13.486], [10.554, 7.318, 6.877], [11.335, 5.383, 5.695], [1.688, 11.391, 6.993], [3.019, 1.251, 14.235], [1.204, 1.816, 0.966], [11.707, 3.988, 7.539], [0.041, 5.254, 0.804], [10.205, 5.099, 12.548], [14.208, 6.976, 8.018], [5.891, 12.244, 7.034], [3.146, 8.449, 9.252], [8.17, 7.783, 3.576], [10.96, 6.257, 1.37], [4.278, 14.402, 1.084], [12.694, 10.613, 7.845], [3.295, 6.982, 0.931], [9.147, 5.826, 2.791], [1.053, 7.475, 9.853], [4.37, 12.355, 14.508], [12.256, 8.288, 8.252], [11.888, 5.819, 11.089], [10.572, 4.867, 9.405], [13.66, 4.433, 11.751], [5.594, 4.89, 2.84], [10.079, 8.128, 0.23], [13.351, 5.69, 4.472], [9.381, 12.392, 6.734], [3.635, 4.749, 1.496], [12.628, 11.223, 5.557], [8.144, 10.453, 6.353], [1.043, 0.017, 2.393], [6.289, 12.704, 13.101], [13.176, 6.437, 2.236], [1.491, 3.876, 2.037], [13.256, 3.91, 14.003], [13.73, 1.667, 14.431], [14.174, 0.482, 12.466], [11.026, 4.319, 0.019]], "Te": [[0.199, 12.557, 1.139], [11.899, 9.616, 14.135], [4.344, 3.437, 13.921], [5.307, 7.216, 8.692], [11.555, 9.355, 4.121], [11.038, 13.127, 5.008], [9.352, 3.287, 10.985], [9.476, 4.079, 4.567], [6.055, 1.304, 11.475], [14.173, 4.439, 8.029], [5.87, 2.85, 4.235], [3.292, 14.178, 3.442], [8.229, 11.116, 12.938], [10.64, 11.767, 8.903], [7.401, 5.068, 1.077], [13.694, 0.843, 3.853], [14.423, 9.235, 11.225], [8.863, 6.542, 8.6], [2.765, 1.877, 9.411], [3.052, 9.281, 6.865], [6.832, 3.473, 8.368], [8.791, 7.197, 12.723], [5.775, 7.091, 4.218], [0.453, 11.625, 4.747], [12.82, 13.034, 11.924], [4.489, 10.523, 1.659], [13.817, 2.175, 10.555], [14.395, 8.728, 1.953], [3.516, 13.184, 7.33], [14.019, 14.176, 7.735], [3.661, 10.054, 11.138], [5.316, 13.239, 10.813], [11.136, 1.682, 6.917], [6.87, 10.479, 8.575], [7.87, 13.411, 2.236], [6.253, 11.091, 4.816], [2.297, 6.091, 5.038], [7.623, 14.168, 7.142]]}}, "structure_relaxed_by_dft": {"cubic_cell_side_angstrom": 14.609, "positions_angstrom": {"Sb": [[3.077, 4.652, 9.454], [11.839, 0.038, 9.545], [0.183, 11.819, 9.141], [2.203, 14.512, 12.191], [9.953, 2.187, 1.127], [1.438, 5.561, 11.64], [8.322, 9.498, 1.671], [2.492, 8.267, 2.941], [0.085, 7.758, 5.544], [9.817, 0.439, 13.378], [11.765, 8.484, 10.915], [1.982, 12.027, 13.571], [6.583, 1.042, 1.378], [4.885, 4.271, 6.513], [0.906, 7.258, 14.098], [0.642, 3.769, 4.538], [4.953, 1.669, 7.71], [5.461, 5.66, 10.904], [5.628, 8.143, 0.366], [5.658, 8.467, 12.064], [9.881, 12.579, 0.333], [12.174, 0.384, 1.438]], "Si": [[9.463, 8.722, 5.405], [7.215, 0.276, 13.597], [10.613, 7.372, 6.902], [11.378, 5.423, 5.752], [1.671, 11.488, 6.995], [3.064, 1.233, 14.3], [1.236, 1.809, 0.973], [11.768, 4.078, 7.621], [14.573, 5.211, 0.824], [10.208, 5.145, 12.617], [14.27, 7.057, 8.01], [5.907, 12.269, 6.98], [3.12, 8.54, 9.22], [8.248, 7.779, 3.59], [10.958, 6.235, 1.403], [4.34, 14.392, 1.063], [12.729, 10.653, 7.916], [3.196, 7.02, 0.76], [9.184, 5.789, 2.86], [1.055, 7.528, 9.886], [4.445, 12.346, 14.522], [12.303, 8.318, 8.289], [11.912, 5.878, 11.182], [10.619, 4.961, 9.47], [13.675, 4.441, 11.79], [5.542, 4.927, 2.837], [10.058, 8.105, 0.29], [13.369, 5.708, 4.505], [9.421, 12.419, 6.708], [3.575, 4.826, 1.459], [12.656, 11.275, 5.62], [8.194, 10.47, 6.322], [1.048, 0.003, 2.397], [6.362, 12.732, 13.11], [13.157, 6.418, 2.264], [1.476, 3.878, 2.038], [13.267, 3.865, 14.038], [13.819, 1.647, 14.454], [14.268, 0.45, 12.483], [11.053, 4.303, 0.019]], "Te": [[0.198, 12.582, 1.132], [11.975, 9.485, 14.128], [4.328, 3.461, 13.975], [5.181, 7.212, 8.579], [11.624, 9.409, 4.154], [11.098, 13.203, 5.025], [9.411, 3.337, 11.006], [9.528, 4.067, 4.675], [6.048, 1.391, 11.642], [14.249, 4.521, 8.085], [5.649, 2.824, 4.219], [3.309, 14.085, 3.392], [8.331, 11.181, 12.913], [10.64, 11.797, 8.938], [7.452, 4.958, 1.179], [13.734, 0.901, 3.847], [14.475, 9.303, 11.247], [8.898, 6.631, 8.619], [2.846, 1.891, 9.53], [2.975, 9.34, 6.818], [6.915, 3.584, 8.354], [8.752, 7.205, 12.836], [5.834, 7.085, 4.239], [0.42, 11.673, 4.75], [12.871, 13.036, 11.944], [4.538, 10.482, 1.624], [13.869, 2.174, 10.568], [14.331, 8.735, 1.898], [3.542, 13.251, 7.311], [14.011, 14.214, 7.824], [3.683, 10.275, 10.997], [5.507, 13.364, 10.787], [11.206, 1.767, 7.031], [6.905, 10.505, 8.545], [7.922, 13.321, 2.248], [6.27, 11.048, 4.79], [2.369, 6.099, 5.012], [7.641, 14.207, 7.052]]}}, "run_times": ["melt and quench on a learned NEP in LAMMPS, and an anneal on PET-MAD-S 1.6, 6 runs (100 atoms): 1,196 to 1,232 s each on 4 vCPUs (AMD EPYC).", "r²SCAN+rVV10 relaxation in VASP, 6 runs (100 atoms): 550 to 938 s each on 16 vCPUs (AMD EPYC, Intel Xeon).", "r²SCAN response to a field in VASP, with no result, 2 runs: 100 to 133 s each on 16 vCPUs (AMD EPYC).", "r²SCAN+rVV10 elastic constants in VASP, 6 runs (100 atoms): 564 to 1,254 s each on 16 vCPUs (AMD EPYC, Intel Xeon).", "HSE06 levels in VASP, 4 runs (100 atoms): 128 to 305 s each on 16 vCPUs (AMD EPYC, Intel Xeon).", "r²SCAN optical spectrum in VASP, 4 runs (100 atoms): 357 to 966 s each on 16 vCPUs (AMD EPYC, Intel Xeon).", "r²SCAN response to a field in VASP, 2 runs (100 atoms): 2,267 to 2,916 s each on 16 vCPUs (AMD EPYC).", "r²SCAN+rVV10 force constants in VASP, 2 runs (100 atoms): 495 to 603 s each on 16 vCPUs (AMD EPYC, Intel Xeon)."]}